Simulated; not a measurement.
{"formula": "BaSrGeO4", "space_group": "P2_1/m", "property": "orbital make-up of the electronic states", "method": {"name": "r²SCAN, with Löwdin's projections of the states", "program": "our DFT code", "known_error": "In our tests on 61 crystals, our DFT code and VASP agreed within 0.05 eV on a centre and 1 point on a share nine times in ten, but another choice of orbitals often changes a share by 10 to 60% of itself, and typically moves a centre by 0.1 eV, or by 0.3 for an early metal's d and 0.7 for a metal's p."}, "notes": ["Our DFT code projects the states on free atoms' orbitals, made orthogonal by Löwdin's method, and our own script averages over energy, so counts and shares are approximate.", "A shell's centre is the mean energy of the middle 80% of its filled states, over all its element's atoms, and its marks are the means around their 10% and 90% points. Its count includes its share of the bonds, so a formally empty shell has one too.", "What a shell has below the lowest energy that is counted, as in the 2s bands of N, O and F, is left out, so its count can be short.", "Energies are from the valence-band top, and states are counted down to −12 eV, or −17 for Ba 5p and Ge 4s. A shell may have gaps between its marks, so its centre is a mean and needn't be a level. Weight in a distant band can pull a mark far out, and the centre too.", "The shares of the highest filled and the lowest empty state are means over any states that are degenerate with them. Those within 0.3 eV can differ, since a flatter band nearby can outweigh that state.", "The empty d shells of Ba and Sr are projected on for the shares, and not for the counts.", "The d shells of Ba and Sr are wide enough to take in part of the neighbours' states, so their weight in the filled states can be too high.", "These states are calculated without spin–orbit coupling, which would split Ba 5p.", "The remaining notes are on the crystal's structure and ground state.", "The gap in r²SCAN is typically 20 to 30% too narrow, by our tests."], "caution": "Some of these results are doubtful; see the notes after them.", "values": {"filled_shells": {"Ba 5p": {"electrons_per_atom": 5.9, "centre_eV": -10.46, "lower_mark_eV": -10.6, "upper_mark_eV": -9.8}, "Ge 4s": {"electrons_per_atom": 0.5, "centre_eV": -5.81, "lower_mark_eV": -6.8, "upper_mark_eV": -5.7}, "Ge 4p": {"electrons_per_atom": 1.0, "centre_eV": -3.04, "lower_mark_eV": -3.4, "upper_mark_eV": -2.6}, "O 2p": {"electrons_per_atom": 5.2, "centre_eV": -1.44, "lower_mark_eV": -3.9, "upper_mark_eV": -0.4}}, "shares_within_0.3_eV_of_the_valence_band_top_percent": {"O 2p": 96, "Ba 5d": 1, "Sr 4d": 1, "the rest": 2}, "shares_within_0.3_eV_of_the_conduction_band_bottom_percent": {"O 2p": 10, "Ge 4s": 6, "Sr 4d": 4, "Ba 5d": 3, "the rest": 77}, "shares_of_the_highest_filled_state_percent": {"O 2p": 98, "the rest": 1}, "shares_of_the_lowest_empty_state_percent": {"O 2p": 8, "Ge 4s": 5, "Sr 4d": 3, "Ba 5d": 2, "the rest": 82}}, "structure": {"cell": {"a": 5.833, "b": 5.937, "c": 7.264, "beta": 109}, "sites": [["Ba", "2e", 0.203, 0.25, 0.427], ["Sr", "2e", 0.3057, 0.25, 0.9656], ["Ge", "2e", 0.7445, 0.25, 0.8094], ["O", "2e", 0.9167, 0.25, 0.0578], ["O", "2e", 0.9354, 0.25, 0.6645], ["O", "4f", 0.4571, 0.5188, 0.2414]], "relaxed_in": "r²SCAN", "starting_structure": "a calculated one from the Alexandria database"}, "ground_state": {"method": "r²SCAN", "program": "our DFT code", "energy_above_hull_meV_per_atom": 62, "magnetic_order": "none"}, "notes_on_the_results": {"notes": ["The highest energy at which Ba 5p holds most of the states is −10.27 eV, and the next band begins 4.30 eV above that.", "The rest of the states lies in shells that aren't named, such as most elements' outer s, or in no orbital, as between the atoms. At the conduction-band bottom it is so large that the named shells are a poor description. Most metals' empty p shells aren't projected on, so their neighbours' counts and shares take in part of that weight.", "The remaining notes are on the crystal's structure and ground state.", "The crystal lies 62 meV per atom above another structure of this formula, one built by analogy with a form of SrPbGeO₄, in space group P2_12_12_1."]}, "run_times": {"this_property": ["Our DFT code, r²SCAN single point with density of states, 2 runs (14 atoms, 100 k-points, 800-point k-mesh for the density of states): 29 to 32 s each on 16 vCPUs (AMD EPYC).", "Of these, the runs added for the analysis of the shells (methods run: r²SCAN) used 8.5 vCPU-minutes.", "Of these, the runs added for the analysis of the band edges (methods run: r²SCAN) used 7.7 vCPU-minutes.", "A calculation may also rest on runs that weren't added for it."]}}